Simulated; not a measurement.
{"material": "amorphous Al₀.₉Si₀.₁O₀.₃₄N₀.₈ on 4H-SiC", "family": "amorphous insulators on GaN and silicon carbide", "design": {"channel": "4H-SiC", "host": "Al", "guest": "Si", "share": 0.1, "nitrogen": 0.7}, "what": "one periodic stack of amorphous Al₀.₉Si₀.₁O₀.₃₄N₀.₈ and 4H-SiC(0001), with two interfaces", "formula": "Al55C120H24N55O24Si126", "method": "Quenched from the melt with the learned potential PET-MAD, and partly relaxed in r²SCAN with the channel's inner planes held. The barriers use this stack's line-up, HSE06 edges for the channel, and dielectric-dependent PBE0 edges for the vibrating glass. The channel is two mirrored halves, whose backs are capped with hydrogen and face each other across a gap.", "check_against_measurements": {"summary": "Barriers for holes were compared with 18 photoemission values from three groups, mostly of simple oxides on GaN. A change of insulator within one group's values was 0.63 eV off, against 1.03 eV for predicting no change, but among the metal oxides alone it was hardly better than predicting no change. Barriers for electrons failed the same check (1.6 eV off, no better than no change), and oxynitrides, the interface's own dipole and the other properties are unchecked.", "properties": {"barrier for holes": {"bar": "missed, with an error in a change of 0.63 eV, where 0.5 was allowed and predicting no change gives 1.03", "least_change_taken_as_resolved": "0.65 eV"}}, "failed": {"barrier for electrons": "an error in a change of 1.63 eV, against a bar of 0.50 and 1.60 for predicting no change"}}, "known_limit": "Against 12 measured cases on GaN and SiC, ten of this method's conduction edges were within about 0.8 eV, as often high as low. MgO's was about 3 eV too low, and that of an oxide of Al and Ti 1.5 eV too high. So a change in the barrier for electrons between insulators was no better than predicting none.", "caveats": ["By our own rule, a cell is partly crystallised if its cations' strongest Bragg peak is over half a perfect crystal's. Glassy ones have 0.15 to 0.4 of it, and some lie between.", "The hybrid's gaps of these glasses can miss those of real films by about 2 eV either way. Silica's is 9.9 eV against a measured 8.9 (Afanas'ev and Stesmans, 2000), and MgO's barriers on GaN are 2.3 eV for holes and 0.1 for electrons, against a measured 1.2 and 2.8 (Supardan and colleagues, 2019)."], "quench_ps": 13.8, "partly_crystallised": false, "strongest_bragg_peak_of_the_cations": 0.309, "barriers_ev": {"electrons": 0.16, "holes": 1.221}, "r2scan_gap_at_one_k_point_ev": 2.366, "largest_force_left_ev_angstrom": 0.057, "structure_from_learned_potential": {"lattice_angstrom": [[9.228, 5.328, 0.0], [-9.228, 5.328, 0.0], [0.0, 0.0, 45.324]], "sites_fractional": [["Si", 0.0084, 0.5073, 0.6049], ["Si", 0.1727, 0.8419, 0.6036], ["Si", 0.0053, 0.0066, 0.6037], ["Si", 0.173, 0.3394, 0.606], ["Si", 0.3434, 0.6725, 0.6046], ["Si", 0.3422, 0.1729, 0.6085], ["Si", 0.5104, 0.5077, 0.6053], ["Si", 0.6746, 0.8416, 0.6062], ["Si", 0.5079, 0.0064, 0.6049], ["Si", 0.6741, 0.3403, 0.606], ["Si", 0.8395, 0.6755, 0.6045], ["Si", 0.84, 0.174, 0.6058], ["C", 0.1737, 0.6742, 0.5907], ["C", 0.3404, 0.0076, 0.5917], ["C", 0.1743, 0.1713, 0.5923], ["C", 0.3405, 0.5035, 0.5908], ["C", 0.5082, 0.8407, 0.5909], ["C", 0.5054, 0.337, 0.592], ["C", 0.6737, 0.6743, 0.5907], ["C", 0.8399, 0.0074, 0.5909], ["C", 0.6732, 0.1732, 0.5912], ["C", 0.8392, 0.5071, 0.5914], ["C", 0.0049, 0.8399, 0.5903], ["C", 0.0062, 0.3391, 0.5912], ["Si", 0.1678, 0.6677, 0.5492], ["Si", 0.3347, 0.0018, 0.5495], ["Si", 0.1686, 0.1678, 0.5498], ["Si", 0.3344, 0.5003, 0.5495], ["Si", 0.5015, 0.8346, 0.5494], ["Si", 0.5003, 0.3334, 0.5499], ["Si", 0.6675, 0.6678, 0.5493], ["Si", 0.8342, 0.0012, 0.5493], ["Si", 0.6678, 0.1679, 0.5495], ["Si", 0.8338, 0.5009, 0.5494], ["Si", 0.0003, 0.834, 0.5487], ["Si", 0.001, 0.3342, 0.5495], ["C", 0.1667, 0.5, 0.5353], ["C", 0.3333, 0.8333, 0.5353], ["C", 0.1667, 1.0, 0.5353], ["C", 0.3333, 0.3333, 0.5353], ["C", 0.5, 0.6667, 0.5353], ["C", 0.5, 0.1667, 0.5353], ["C", 0.6667, 0.5, 0.5353], ["C", 0.8333, 0.8333, 0.5353], ["C", 0.6667, 1.0, 0.5353], ["C", 0.8333, 0.3333, 0.5353], ["C", 0.0, 0.6667, 0.5353], ["C", 0.0, 0.1667, 0.5353], ["Si", 0.1667, 0.5, 0.4935], ["Si", 0.3333, 0.8333, 0.4935], ["Si", 0.1667, 1.0, 0.4935], ["Si", 0.3333, 0.3333, 0.4935], ["Si", 0.5, 0.6667, 0.4935], ["Si", 0.5, 0.1667, 0.4935], ["Si", 0.6667, 0.5, 0.4935], ["Si", 0.8333, 0.8333, 0.4935], ["Si", 0.6667, 1.0, 0.4935], ["Si", 0.8333, 0.3333, 0.4935], ["Si", 0.0, 0.6667, 0.4935], ["Si", 0.0, 0.1667, 0.4935], ["C", 0.1667, 0.6667, 0.4796], ["C", 0.3333, 0.0, 0.4796], ["C", 0.1667, 0.1667, 0.4796], ["C", 0.3333, 0.5, 0.4796], ["C", 0.5, 0.8333, 0.4796], ["C", 0.5, 0.3333, 0.4796], ["C", 0.6667, 0.6667, 0.4796], ["C", 0.8333, 0.0, 0.4796], ["C", 0.6667, 0.1667, 0.4796], ["C", 0.8333, 0.5, 0.4796], ["C", 0.0, 0.8333, 0.4796], ["C", 0.0, 0.3333, 0.4796], ["Si", 0.1667, 0.6667, 0.438], ["Si", 0.3333, 0.0, 0.438], ["Si", 0.1667, 0.1667, 0.438], ["Si", 0.3333, 0.5, 0.438], ["Si", 0.5, 0.8333, 0.438], ["Si", 0.5, 0.3333, 0.438], ["Si", 0.6667, 0.6667, 0.438], ["Si", 0.8333, 0.0, 0.438], ["Si", 0.6667, 0.1667, 0.438], ["Si", 0.8333, 0.5, 0.438], ["Si", 0.0, 0.8333, 0.438], ["Si", 0.0, 0.3333, 0.438], ["C", 1.0, 0.5, 0.4242], ["C", 0.1667, 0.8333, 0.4242], ["C", 0.0, 0.0, 0.4242], ["C", 0.1667, 0.3333, 0.4242], ["C", 0.3333, 0.6667, 0.4242], ["C", 0.3333, 0.1667, 0.4242], ["C", 0.5, 0.5, 0.4242], ["C", 0.6667, 0.8333, 0.4242], ["C", 0.5, 1.0, 0.4242], ["C", 0.6667, 0.3333, 0.4242], ["C", 0.8333, 0.6667, 0.4242], ["C", 0.8333, 0.1667, 0.4242], ["Si", 1.0, 0.5, 0.3824], ["Si", 0.1667, 0.8333, 0.3824], ["Si", 0.0, 0.0, 0.3824], ["Si", 0.1667, 0.3333, 0.3824], ["Si", 0.3333, 0.6667, 0.3824], ["Si", 0.3333, 0.1667, 0.3824], ["Si", 0.5, 0.5, 0.3824], ["Si", 0.6667, 0.8333, 0.3824], ["Si", 0.5, 1.0, 0.3824], ["Si", 0.6667, 0.3333, 0.3824], ["Si", 0.8333, 0.6667, 0.3824], ["Si", 0.8333, 0.1667, 0.3824], ["C", 0.1667, 0.6667, 0.3685], ["C", 0.3333, 0.0, 0.3685], ["C", 0.1667, 0.1667, 0.3685], ["C", 0.3333, 0.5, 0.3685], ["C", 0.5, 0.8333, 0.3685], ["C", 0.5, 0.3333, 0.3685], ["C", 0.6667, 0.6667, 0.3685], ["C", 0.8333, 0.0, 0.3685], ["C", 0.6667, 0.1667, 0.3685], ["C", 0.8333, 0.5, 0.3685], ["C", 0.0, 0.8333, 0.3685], ["C", 0.0, 0.3333, 0.3685], ["H", 0.1667, 0.6667, 0.3449], ["H", 0.3333, 0.0, 0.3449], ["H", 0.1667, 0.1667, 0.3449], ["H", 0.3333, 0.5, 0.3449], ["H", 0.5, 0.8333, 0.3449], ["H", 0.5, 0.3333, 0.3449], ["H", 0.6667, 0.6667, 0.3449], ["H", 0.8333, 0.0, 0.3449], ["H", 0.6667, 0.1667, 0.3449], ["H", 0.8333, 0.5, 0.3449], ["H", 0.0, 0.8333, 0.3449], ["H", 0.0, 0.3333, 0.3449], ["Si", 0.9988, 0.5001, 0.0019], ["Si", 0.1666, 0.8323, 0.9985], ["Si", 0.9995, 0.001, 0.0011], ["Si", 0.1619, 0.3322, 0.0004], ["Si", 0.335, 0.6664, 0.998], ["Si", 0.3296, 0.169, 0.9978], ["Si", 0.5027, 0.5038, 0.0012], ["Si", 0.6657, 0.8367, 0.0026], ["Si", 0.5002, 0.0071, 0.9958], ["Si", 0.6649, 0.3391, 0.9979], ["Si", 0.8343, 0.6719, 0.0006], ["Si", 0.8306, 0.1684, 0.0008], ["C", 0.1686, 0.6659, 0.0133], ["C", 0.3336, 0.0023, 0.0121], ["C", 0.1662, 0.169, 0.014], ["C", 0.3324, 0.4998, 0.0129], ["C", 0.4963, 0.8371, 0.013], ["C", 0.499, 0.3348, 0.013], ["C", 0.6677, 0.669, 0.0153], ["C", 0.8326, 0.0034, 0.015], ["C", 0.6642, 0.1709, 0.012], ["C", 0.8314, 0.5021, 0.0134], ["C", 0.0015, 0.834, 0.0141], ["C", 0.9974, 0.3328, 0.0152], ["Si", 0.168, 0.667, 0.0552], ["Si", 0.3338, 0.0003, 0.0543], ["Si", 0.167, 0.1672, 0.0555], ["Si", 0.3331, 0.5002, 0.0553], ["Si", 0.4983, 0.8345, 0.0549], ["Si", 0.4998, 0.3332, 0.0551], ["Si", 0.6671, 0.667, 0.0563], ["Si", 0.8334, 0.0009, 0.056], ["Si", 0.6653, 0.167, 0.0548], ["Si", 0.8325, 0.5, 0.0555], ["Si", 0.0006, 0.8333, 0.0555], ["Si", 0.9995, 0.3327, 0.0562], ["C", 0.1667, 0.5, 0.0693], ["C", 0.3333, 0.8333, 0.0693], ["C", 0.1667, 1.0, 0.0693], ["C", 0.3333, 0.3333, 0.0693], ["C", 0.5, 0.6667, 0.0693], ["C", 0.5, 0.1667, 0.0693], ["C", 0.6667, 0.5, 0.0693], ["C", 0.8333, 0.8333, 0.0693], ["C", 0.6667, 1.0, 0.0693], ["C", 0.8333, 0.3333, 0.0693], ["C", 0.0, 0.6667, 0.0693], ["C", 0.0, 0.1667, 0.0693], ["Si", 0.1667, 0.5, 0.1111], ["Si", 0.3333, 0.8333, 0.1111], ["Si", 0.1667, 1.0, 0.1111], ["Si", 0.3333, 0.3333, 0.1111], ["Si", 0.5, 0.6667, 0.1111], ["Si", 0.5, 0.1667, 0.1111], ["Si", 0.6667, 0.5, 0.1111], ["Si", 0.8333, 0.8333, 0.1111], ["Si", 0.6667, 1.0, 0.1111], ["Si", 0.8333, 0.3333, 0.1111], ["Si", 0.0, 0.6667, 0.1111], ["Si", 0.0, 0.1667, 0.1111], ["C", 0.1667, 0.6667, 0.125], ["C", 0.3333, 0.0, 0.125], ["C", 0.1667, 0.1667, 0.125], ["C", 0.3333, 0.5, 0.125], ["C", 0.5, 0.8333, 0.125], ["C", 0.5, 0.3333, 0.125], ["C", 0.6667, 0.6667, 0.125], ["C", 0.8333, 0.0, 0.125], ["C", 0.6667, 0.1667, 0.125], ["C", 0.8333, 0.5, 0.125], ["C", 0.0, 0.8333, 0.125], ["C", 0.0, 0.3333, 0.125], ["Si", 0.1667, 0.6667, 0.1667], ["Si", 0.3333, 0.0, 0.1667], ["Si", 0.1667, 0.1667, 0.1667], ["Si", 0.3333, 0.5, 0.1667], ["Si", 0.5, 0.8333, 0.1667], ["Si", 0.5, 0.3333, 0.1667], ["Si", 0.6667, 0.6667, 0.1667], ["Si", 0.8333, 0.0, 0.1667], ["Si", 0.6667, 0.1667, 0.1667], ["Si", 0.8333, 0.5, 0.1667], ["Si", 0.0, 0.8333, 0.1667], ["Si", 0.0, 0.3333, 0.1667], ["C", 1.0, 0.5, 0.1804], ["C", 0.1667, 0.8333, 0.1804], ["C", 0.0, 0.0, 0.1804], ["C", 0.1667, 0.3333, 0.1804], ["C", 0.3333, 0.6667, 0.1804], ["C", 0.3333, 0.1667, 0.1804], ["C", 0.5, 0.5, 0.1804], ["C", 0.6667, 0.8333, 0.1804], ["C", 0.5, 1.0, 0.1804], ["C", 0.6667, 0.3333, 0.1804], ["C", 0.8333, 0.6667, 0.1804], ["C", 0.8333, 0.1667, 0.1804], ["Si", 1.0, 0.5, 0.2222], ["Si", 0.1667, 0.8333, 0.2222], ["Si", 0.0, 0.0, 0.2222], ["Si", 0.1667, 0.3333, 0.2222], ["Si", 0.3333, 0.6667, 0.2222], ["Si", 0.3333, 0.1667, 0.2222], ["Si", 0.5, 0.5, 0.2222], ["Si", 0.6667, 0.8333, 0.2222], ["Si", 0.5, 1.0, 0.2222], ["Si", 0.6667, 0.3333, 0.2222], ["Si", 0.8333, 0.6667, 0.2222], ["Si", 0.8333, 0.1667, 0.2222], ["C", 0.1667, 0.6667, 0.2361], ["C", 0.3333, 0.0, 0.2361], ["C", 0.1667, 0.1667, 0.2361], ["C", 0.3333, 0.5, 0.2361], ["C", 0.5, 0.8333, 0.2361], ["C", 0.5, 0.3333, 0.2361], ["C", 0.6667, 0.6667, 0.2361], ["C", 0.8333, 0.0, 0.2361], ["C", 0.6667, 0.1667, 0.2361], ["C", 0.8333, 0.5, 0.2361], ["C", 0.0, 0.8333, 0.2361], ["C", 0.0, 0.3333, 0.2361], ["H", 0.1667, 0.6667, 0.2597], ["H", 0.3333, 0.0, 0.2597], ["H", 0.1667, 0.1667, 0.2597], ["H", 0.3333, 0.5, 0.2597], ["H", 0.5, 0.8333, 0.2597], ["H", 0.5, 0.3333, 0.2597], ["H", 0.6667, 0.6667, 0.2597], ["H", 0.8333, 0.0, 0.2597], ["H", 0.6667, 0.1667, 0.2597], ["H", 0.8333, 0.5, 0.2597], ["H", 0.0, 0.8333, 0.2597], ["H", 0.0, 0.3333, 0.2597], ["Al", 0.703, 0.5201, 0.9377], ["N", 0.0568, 0.2474, 0.8061], ["O", 0.1344, 0.3347, 0.9639], ["N", 0.7479, 0.9073, 0.763], ["Al", 0.0398, 0.1112, 0.8325], ["Al", 0.3569, 0.9737, 0.6671], ["N", 0.571, 0.5586, 0.7538], ["N", 0.1479, 0.4772, 0.8426], ["Al", 0.912, 0.9061, 0.7734], ["N", 0.8792, 0.5898, 0.9138], ["Al", 0.78, 0.8253, 0.8352], ["O", 0.478, 0.5358, 0.8596], ["Al", 0.3338, 0.8405, 0.9431], ["N", 0.5917, 0.6669, 0.9155], ["O", 0.3143, 0.9787, 0.7429], ["O", 0.1393, 0.1573, 0.9077], ["Si", 0.734, 0.4016, 0.8298], ["N", 0.1622, 0.6636, 0.746], ["O", 0.0097, 0.8818, 0.6925], ["N", 0.6665, 0.8378, 0.9655], ["Al", 0.9197, 0.6717, 0.8746], ["Al", 0.1481, 0.0729, 0.9416], ["Al", 0.7991, 0.2857, 0.7713], ["Al", 0.4738, 0.4897, 0.8981], ["Al", 0.4703, 0.0686, 0.8174], ["Si", 0.535, 0.686, 0.9494], ["Si", 0.1813, 0.0345, 0.8858], ["N", 0.6981, 0.2048, 0.8972], ["N", 0.0166, 0.3847, 0.9143], ["N", 0.9549, 0.9232, 0.8157], ["N", 0.353, 0.178, 0.6485], ["N", 0.2872, 0.0453, 0.8029], ["N", 0.8383, 0.1744, 0.6441], ["N", 0.462, 0.7821, 0.7432], ["N", 0.6916, 0.8486, 0.6434], ["Al", 0.7915, 0.4145, 0.7158], ["N", 0.7101, 0.5315, 0.8117], ["O", 0.0793, 0.916, 0.9151], ["Al", 0.5499, 0.5417, 0.823], ["O", 0.501, 0.0878, 0.6921], ["Al", 0.6734, 0.1857, 0.6651], ["N", 0.1449, 0.4782, 0.6925], ["N", 0.3427, 0.6701, 0.6415], ["N", 0.8238, 0.2863, 0.6936], ["N", 0.903, 0.7404, 0.7562], ["Si", 0.9891, 0.3359, 0.9505], ["Al", 0.8063, 0.1508, 0.7214], ["N", 0.3599, 0.6706, 0.9582], ["N", 0.699, 0.925, 0.8566], ["Al", 0.8742, 0.7198, 0.714], ["Si", 0.014, 0.8494, 0.656], ["Al", 0.232, 0.5712, 0.9226], ["N", 0.831, 0.4621, 0.7572], ["O", 0.6044, 0.7277, 0.8175], ["N", 0.8547, 0.6912, 0.6446], ["O", 0.4572, 0.9911, 0.8543], ["N", 0.0124, 0.5147, 0.6432], ["Al", 0.628, 0.752, 0.7385], ["O", 0.9593, 0.1988, 0.8626], ["Si", 0.269, 0.0775, 0.7637], ["Al", 0.1986, 0.6506, 0.8226], ["N", 0.5023, 0.0206, 0.9554], ["Al", 0.0731, 0.2309, 0.7661], ["N", 0.9201, 0.5889, 0.6979], ["N", 0.2887, 0.4645, 0.8997], ["O", 0.8089, 0.7563, 0.8694], ["Al", 0.295, 0.6098, 0.7571], ["N", 0.8366, 0.1735, 0.9612], ["Al", 0.9967, 0.3499, 0.6657], ["Al", 0.6761, 0.093, 0.9332], ["Al", 0.3519, 0.2251, 0.8276], ["O", 0.5254, 0.5347, 0.9647], ["Al", 0.5524, 0.4975, 0.7138], ["N", 0.683, 0.3504, 0.6448], ["N", 0.6483, 0.1347, 0.7477], ["N", 0.0886, 0.0611, 0.7556], ["Al", 0.5422, 0.8499, 0.8317], ["Al", 0.4615, 0.2018, 0.9351], ["N", 0.8518, 0.4809, 0.8594], ["Al", 0.7069, 0.8222, 0.8918], ["Al", 0.1023, 0.6122, 0.7079], ["N", 0.5427, 0.2547, 0.8383], ["N", 0.287, 0.7493, 0.907], ["O", 0.0041, 0.9924, 0.6421], ["O", 0.0938, 0.7191, 0.8053], ["Al", 0.2278, 0.4224, 0.8092], ["N", 0.1656, 0.8148, 0.9613], ["O", 0.6547, 0.3513, 0.9608], ["Al", 0.8613, 0.4145, 0.8968], ["Al", 0.8329, 0.9862, 0.9498], ["Al", 0.5256, 0.3534, 0.6641], ["O", 0.286, 0.6026, 0.7956], ["N", 0.3804, 0.3902, 0.8081], ["Al", 0.8222, 0.0107, 0.6622], ["Al", 0.1114, 0.2964, 0.8927], ["Al", 0.3256, 0.8319, 0.7282], ["O", 0.9292, 0.2461, 0.7518], ["N", 0.1664, 0.8486, 0.6425], ["Al", 0.0025, 0.7486, 0.9383], ["N", 0.2573, 0.7956, 0.6905], ["O", 0.8347, 0.6677, 0.9637], ["Al", 0.1143, 0.889, 0.8226], ["Al", 0.0125, 0.0332, 0.7142], ["O", 0.5336, 0.957, 0.8018], ["N", 0.9919, 0.9973, 0.9643], ["Al", 0.3187, 0.5644, 0.8646], ["N", 0.1732, 0.3402, 0.6441], ["Al", 0.6751, 0.6891, 0.6608], ["N", 0.3598, 0.0787, 0.8987], ["N", 0.4111, 0.238, 0.7542], ["Al", 0.7785, 0.0912, 0.8793], ["N", 0.6909, 0.6889, 0.7023], ["O", 0.1483, 0.1947, 0.7], ["O", 0.991, 0.4772, 0.9658], ["N", 0.7678, 0.994, 0.9134], ["N", 0.8063, 0.3052, 0.8123], ["Al", 0.6026, 0.9529, 0.7646], ["Al", 0.3025, 0.8723, 0.8784], ["N", 0.1248, 0.8479, 0.8628], ["Al", 0.7338, 0.5608, 0.7709], ["N", 0.5239, 0.5173, 0.6435], ["Al", 0.8563, 0.5211, 0.6592], ["Al", 0.1941, 0.6819, 0.6564], ["O", 0.511, 0.0225, 0.6414], ["Al", 0.9661, 0.3254, 0.8313], ["Al", 0.5284, 0.1631, 0.875], ["N", 0.243, 0.4069, 0.7536], ["O", 0.3619, 0.7345, 0.8465], ["Al", 0.2416, 0.2435, 0.6664], ["Al", 0.5108, 0.1795, 0.7274], ["Al", 0.4079, 0.3959, 0.7667], ["Al", 0.221, 0.3838, 0.7127], ["N", 0.3207, 0.1752, 0.9606], ["O", 0.5435, 0.3826, 0.9143], ["N", 0.8488, 0.027, 0.7018], ["N", 0.1974, 0.1418, 0.8542], ["N", 0.3839, 0.4271, 0.691], ["Al", 0.342, 0.5176, 0.6595], ["N", 0.6038, 0.3635, 0.7044], ["Al", 0.0093, 0.6472, 0.7667]]}, "structure_after_r2scan": {"lattice_angstrom": [[9.228, 5.328, 0.0], [-9.228, 5.328, 0.0], [0.0, 0.0, 45.324]], "sites_fractional": [["Si", 0.0047, 0.5017, 0.6046], ["Si", 0.1701, 0.8376, 0.6034], ["Si", 0.0028, 0.0019, 0.6033], ["Si", 0.1693, 0.334, 0.6055], ["Si", 0.3402, 0.6673, 0.6046], ["Si", 0.3391, 0.1687, 0.6077], ["Si", 0.5071, 0.5035, 0.605], ["Si", 0.6714, 0.8367, 0.606], ["Si", 0.5042, 0.0017, 0.6046], ["Si", 0.6703, 0.3354, 0.6055], ["Si", 0.8364, 0.6707, 0.604], ["Si", 0.8365, 0.1685, 0.6053], ["C", 0.1708, 0.6699, 0.5908], ["C", 0.3375, 0.0033, 0.5914], ["C", 0.1712, 0.167, 0.592], ["C", 0.3376, 0.4993, 0.5906], ["C", 0.505, 0.8364, 0.591], ["C", 0.503, 0.3337, 0.5917], ["C", 0.6709, 0.6701, 0.5906], ["C", 0.8375, 0.0029, 0.5909], ["C", 0.67, 0.1688, 0.5912], ["C", 0.8364, 0.5027, 0.5913], ["C", 0.0025, 0.8357, 0.5902], ["C", 0.0031, 0.3348, 0.591], ["Si", 0.1675, 0.6671, 0.5492], ["Si", 0.3343, 0.001, 0.5494], ["Si", 0.1679, 0.1669, 0.5496], ["Si", 0.3341, 0.4996, 0.5493], ["Si", 0.5011, 0.8338, 0.5494], ["Si", 0.4999, 0.3328, 0.5497], ["Si", 0.6671, 0.6672, 0.5492], ["Si", 0.8338, 0.0005, 0.5492], ["Si", 0.6672, 0.1671, 0.5494], ["Si", 0.8333, 0.5002, 0.5493], ["Si", 0.9999, 0.8334, 0.5486], ["Si", 0.0005, 0.3335, 0.5494], ["C", 0.1667, 0.5, 0.5353], ["C", 0.3333, 0.8333, 0.5353], ["C", 0.1667, 1.0, 0.5353], ["C", 0.3333, 0.3333, 0.5353], ["C", 0.5, 0.6667, 0.5353], ["C", 0.5, 0.1667, 0.5353], ["C", 0.6667, 0.5, 0.5353], ["C", 0.8333, 0.8333, 0.5353], ["C", 0.6667, 1.0, 0.5353], ["C", 0.8333, 0.3333, 0.5353], ["C", 0.0, 0.6667, 0.5353], ["C", 0.0, 0.1667, 0.5353], ["Si", 0.1667, 0.5, 0.4935], ["Si", 0.3333, 0.8333, 0.4935], ["Si", 0.1667, 1.0, 0.4935], ["Si", 0.3333, 0.3333, 0.4935], ["Si", 0.5, 0.6667, 0.4935], ["Si", 0.5, 0.1667, 0.4935], ["Si", 0.6667, 0.5, 0.4935], ["Si", 0.8333, 0.8333, 0.4935], ["Si", 0.6667, 1.0, 0.4935], ["Si", 0.8333, 0.3333, 0.4935], ["Si", 0.0, 0.6667, 0.4935], ["Si", 0.0, 0.1667, 0.4935], ["C", 0.1667, 0.6667, 0.4796], ["C", 0.3333, 0.0, 0.4796], ["C", 0.1667, 0.1667, 0.4796], ["C", 0.3333, 0.5, 0.4796], ["C", 0.5, 0.8333, 0.4796], ["C", 0.5, 0.3333, 0.4796], ["C", 0.6667, 0.6667, 0.4796], ["C", 0.8333, 0.0, 0.4796], ["C", 0.6667, 0.1667, 0.4796], ["C", 0.8333, 0.5, 0.4796], ["C", 0.0, 0.8333, 0.4796], ["C", 0.0, 0.3333, 0.4796], ["Si", 0.1667, 0.6667, 0.438], ["Si", 0.3333, 0.0, 0.438], ["Si", 0.1667, 0.1667, 0.438], ["Si", 0.3333, 0.5, 0.438], ["Si", 0.5, 0.8333, 0.438], ["Si", 0.5, 0.3333, 0.438], ["Si", 0.6667, 0.6667, 0.438], ["Si", 0.8333, 0.0, 0.438], ["Si", 0.6667, 0.1667, 0.438], ["Si", 0.8333, 0.5, 0.438], ["Si", 0.0, 0.8333, 0.438], ["Si", 0.0, 0.3333, 0.438], ["C", 1.0, 0.5, 0.4242], ["C", 0.1667, 0.8333, 0.4242], ["C", 0.0, 0.0, 0.4242], ["C", 0.1667, 0.3333, 0.4242], ["C", 0.3333, 0.6667, 0.4242], ["C", 0.3333, 0.1667, 0.4242], ["C", 0.5, 0.5, 0.4242], ["C", 0.6667, 0.8333, 0.4242], ["C", 0.5, 1.0, 0.4242], ["C", 0.6667, 0.3333, 0.4242], ["C", 0.8333, 0.6667, 0.4242], ["C", 0.8333, 0.1667, 0.4242], ["Si", 1.0, 0.5, 0.3824], ["Si", 0.1667, 0.8333, 0.3824], ["Si", 0.0, 0.0, 0.3824], ["Si", 0.1667, 0.3333, 0.3824], ["Si", 0.3333, 0.6667, 0.3824], ["Si", 0.3333, 0.1667, 0.3824], ["Si", 0.5, 0.5, 0.3824], ["Si", 0.6667, 0.8333, 0.3824], ["Si", 0.5, 1.0, 0.3824], ["Si", 0.6667, 0.3333, 0.3824], ["Si", 0.8333, 0.6667, 0.3824], ["Si", 0.8333, 0.1667, 0.3824], ["C", 0.1667, 0.6667, 0.3685], ["C", 0.3333, 0.0, 0.3685], ["C", 0.1667, 0.1667, 0.3685], ["C", 0.3333, 0.5, 0.3685], ["C", 0.5, 0.8333, 0.3685], ["C", 0.5, 0.3333, 0.3685], ["C", 0.6667, 0.6667, 0.3685], ["C", 0.8333, 0.0, 0.3685], ["C", 0.6667, 0.1667, 0.3685], ["C", 0.8333, 0.5, 0.3685], ["C", 0.0, 0.8333, 0.3685], ["C", 0.0, 0.3333, 0.3685], ["H", 0.1667, 0.6667, 0.3449], ["H", 0.3333, 0.0, 0.3449], ["H", 0.1667, 0.1667, 0.3449], ["H", 0.3333, 0.5, 0.3449], ["H", 0.5, 0.8333, 0.3449], ["H", 0.5, 0.3333, 0.3449], ["H", 0.6667, 0.6667, 0.3449], ["H", 0.8333, 0.0, 0.3449], ["H", 0.6667, 0.1667, 0.3449], ["H", 0.8333, 0.5, 0.3449], ["H", 0.0, 0.8333, 0.3449], ["H", 0.0, 0.3333, 0.3449], ["Si", 0.9952, 0.4958, 0.0018], ["Si", 0.1626, 0.8281, 0.9985], ["Si", 0.9959, 0.9969, 0.0009], ["Si", 0.159, 0.3293, 0.0003], ["Si", 0.3319, 0.662, 0.9982], ["Si", 0.3253, 0.1644, 0.9975], ["Si", 0.4997, 0.4999, 0.0011], ["Si", 0.6621, 0.8318, 0.0023], ["Si", 0.4962, 0.003, 0.996], ["Si", 0.6621, 0.3347, 0.9985], ["Si", 0.8311, 0.6672, 0.0007], ["Si", 0.827, 0.1637, 0.0008], ["C", 0.1652, 0.6622, 0.0131], ["C", 0.3303, 0.9987, 0.012], ["C", 0.1629, 0.1659, 0.0138], ["C", 0.3297, 0.4962, 0.0129], ["C", 0.4937, 0.8336, 0.0129], ["C", 0.4957, 0.3311, 0.0128], ["C", 0.665, 0.6654, 0.0151], ["C", 0.8292, 0.9992, 0.0148], ["C", 0.6613, 0.1668, 0.012], ["C", 0.8291, 0.4986, 0.0136], ["C", 0.9983, 0.8307, 0.0141], ["C", 0.9943, 0.3293, 0.015], ["Si", 0.1673, 0.6662, 0.0551], ["Si", 0.3331, 0.9996, 0.0543], ["Si", 0.1665, 0.1667, 0.0553], ["Si", 0.3324, 0.4993, 0.0553], ["Si", 0.4978, 0.8338, 0.0549], ["Si", 0.499, 0.3325, 0.055], ["Si", 0.6669, 0.6664, 0.0561], ["Si", 0.8328, 0.0002, 0.056], ["Si", 0.6648, 0.1662, 0.0549], ["Si", 0.8322, 0.4995, 0.0555], ["Si", 0.0, 0.8327, 0.0555], ["Si", 0.9989, 0.332, 0.0561], ["C", 0.1667, 0.5, 0.0693], ["C", 0.3333, 0.8333, 0.0693], ["C", 0.1667, 1.0, 0.0693], ["C", 0.3333, 0.3333, 0.0693], ["C", 0.5, 0.6667, 0.0693], ["C", 0.5, 0.1667, 0.0693], ["C", 0.6667, 0.5, 0.0693], ["C", 0.8333, 0.8333, 0.0693], ["C", 0.6667, 1.0, 0.0693], ["C", 0.8333, 0.3333, 0.0693], ["C", 0.0, 0.6667, 0.0693], ["C", 0.0, 0.1667, 0.0693], ["Si", 0.1667, 0.5, 0.1111], ["Si", 0.3333, 0.8333, 0.1111], ["Si", 0.1667, 1.0, 0.1111], ["Si", 0.3333, 0.3333, 0.1111], ["Si", 0.5, 0.6667, 0.1111], ["Si", 0.5, 0.1667, 0.1111], ["Si", 0.6667, 0.5, 0.1111], ["Si", 0.8333, 0.8333, 0.1111], ["Si", 0.6667, 1.0, 0.1111], ["Si", 0.8333, 0.3333, 0.1111], ["Si", 0.0, 0.6667, 0.1111], ["Si", 0.0, 0.1667, 0.1111], ["C", 0.1667, 0.6667, 0.125], ["C", 0.3333, 0.0, 0.125], ["C", 0.1667, 0.1667, 0.125], ["C", 0.3333, 0.5, 0.125], ["C", 0.5, 0.8333, 0.125], ["C", 0.5, 0.3333, 0.125], ["C", 0.6667, 0.6667, 0.125], ["C", 0.8333, 0.0, 0.125], ["C", 0.6667, 0.1667, 0.125], ["C", 0.8333, 0.5, 0.125], ["C", 0.0, 0.8333, 0.125], ["C", 0.0, 0.3333, 0.125], ["Si", 0.1667, 0.6667, 0.1667], ["Si", 0.3333, 0.0, 0.1667], ["Si", 0.1667, 0.1667, 0.1667], ["Si", 0.3333, 0.5, 0.1667], ["Si", 0.5, 0.8333, 0.1667], ["Si", 0.5, 0.3333, 0.1667], ["Si", 0.6667, 0.6667, 0.1667], ["Si", 0.8333, 0.0, 0.1667], ["Si", 0.6667, 0.1667, 0.1667], ["Si", 0.8333, 0.5, 0.1667], ["Si", 0.0, 0.8333, 0.1667], ["Si", 0.0, 0.3333, 0.1667], ["C", 1.0, 0.5, 0.1804], ["C", 0.1667, 0.8333, 0.1804], ["C", 0.0, 0.0, 0.1804], ["C", 0.1667, 0.3333, 0.1804], ["C", 0.3333, 0.6667, 0.1804], ["C", 0.3333, 0.1667, 0.1804], ["C", 0.5, 0.5, 0.1804], ["C", 0.6667, 0.8333, 0.1804], ["C", 0.5, 1.0, 0.1804], ["C", 0.6667, 0.3333, 0.1804], ["C", 0.8333, 0.6667, 0.1804], ["C", 0.8333, 0.1667, 0.1804], ["Si", 1.0, 0.5, 0.2222], ["Si", 0.1667, 0.8333, 0.2222], ["Si", 0.0, 0.0, 0.2222], ["Si", 0.1667, 0.3333, 0.2222], ["Si", 0.3333, 0.6667, 0.2222], ["Si", 0.3333, 0.1667, 0.2222], ["Si", 0.5, 0.5, 0.2222], ["Si", 0.6667, 0.8333, 0.2222], ["Si", 0.5, 1.0, 0.2222], ["Si", 0.6667, 0.3333, 0.2222], ["Si", 0.8333, 0.6667, 0.2222], ["Si", 0.8333, 0.1667, 0.2222], ["C", 0.1667, 0.6667, 0.2361], ["C", 0.3333, 0.0, 0.2361], ["C", 0.1667, 0.1667, 0.2361], ["C", 0.3333, 0.5, 0.2361], ["C", 0.5, 0.8333, 0.2361], ["C", 0.5, 0.3333, 0.2361], ["C", 0.6667, 0.6667, 0.2361], ["C", 0.8333, 0.0, 0.2361], ["C", 0.6667, 0.1667, 0.2361], ["C", 0.8333, 0.5, 0.2361], ["C", 0.0, 0.8333, 0.2361], ["C", 0.0, 0.3333, 0.2361], ["H", 0.1667, 0.6667, 0.2597], ["H", 0.3333, 0.0, 0.2597], ["H", 0.1667, 0.1667, 0.2597], ["H", 0.3333, 0.5, 0.2597], ["H", 0.5, 0.8333, 0.2597], ["H", 0.5, 0.3333, 0.2597], ["H", 0.6667, 0.6667, 0.2597], ["H", 0.8333, 0.0, 0.2597], ["H", 0.6667, 0.1667, 0.2597], ["H", 0.8333, 0.5, 0.2597], ["H", 0.0, 0.8333, 0.2597], ["H", 0.0, 0.3333, 0.2597], ["Al", 0.698, 0.5042, 0.9387], ["N", 0.0454, 0.2266, 0.8057], ["O", 0.13, 0.3325, 0.9637], ["N", 0.7348, 0.8874, 0.7629], ["Al", 0.0277, 0.0908, 0.8323], ["Al", 0.3494, 0.9575, 0.6672], ["N", 0.5594, 0.5393, 0.7532], ["N", 0.1368, 0.4567, 0.842], ["Al", 0.8993, 0.8871, 0.7731], ["N", 0.8703, 0.5746, 0.9139], ["Al", 0.7688, 0.8076, 0.8351], ["O", 0.4658, 0.5104, 0.8597], ["Al", 0.3262, 0.8307, 0.9433], ["N", 0.5755, 0.6574, 0.9146], ["O", 0.2933, 0.952, 0.7436], ["O", 0.1291, 0.1405, 0.9074], ["Si", 0.7236, 0.3836, 0.8295], ["N", 0.1494, 0.6422, 0.7455], ["O", 0.0007, 0.8678, 0.6921], ["N", 0.6603, 0.831, 0.965], ["Al", 0.9085, 0.6565, 0.8747], ["Al", 0.1404, 0.0558, 0.9414], ["Al", 0.7868, 0.2668, 0.7711], ["Al", 0.4645, 0.4751, 0.8987], ["Al", 0.4557, 0.0463, 0.8173], ["Si", 0.5286, 0.6789, 0.9491], ["Si", 0.1706, 0.0201, 0.8856], ["N", 0.6867, 0.1889, 0.8965], ["N", 0.0058, 0.3709, 0.9141], ["N", 0.9435, 0.9034, 0.8153], ["N", 0.3481, 0.172, 0.6472], ["N", 0.2749, 0.0258, 0.8027], ["N", 0.8335, 0.1667, 0.6437], ["N", 0.4495, 0.7623, 0.7428], ["N", 0.6882, 0.841, 0.6432], ["Al", 0.7819, 0.3999, 0.7153], ["N", 0.6974, 0.5105, 0.811], ["O", 0.067, 0.8992, 0.9146], ["Al", 0.5386, 0.5211, 0.823], ["O", 0.4887, 0.0729, 0.6923], ["Al", 0.6661, 0.1758, 0.6645], ["N", 0.1352, 0.4605, 0.6925], ["N", 0.3356, 0.6598, 0.6416], ["N", 0.814, 0.2715, 0.6934], ["N", 0.8923, 0.722, 0.7559], ["Si", 0.982, 0.3281, 0.9506], ["Al", 0.7951, 0.1348, 0.7209], ["N", 0.3547, 0.6639, 0.9582], ["N", 0.6908, 0.9111, 0.8562], ["Al", 0.8648, 0.7045, 0.7138], ["Si", 0.0089, 0.8408, 0.6558], ["Al", 0.2265, 0.5597, 0.9228], ["N", 0.8194, 0.4434, 0.7567], ["O", 0.5926, 0.7076, 0.8182], ["N", 0.85, 0.6837, 0.6442], ["O", 0.4419, 0.9694, 0.8543], ["N", 0.0066, 0.5066, 0.6431], ["Al", 0.6157, 0.7329, 0.7385], ["O", 0.9501, 0.1823, 0.8628], ["Si", 0.2558, 0.0567, 0.7635], ["Al", 0.1886, 0.6307, 0.8226], ["N", 0.4953, 0.015, 0.9548], ["Al", 0.0604, 0.2115, 0.7656], ["N", 0.9107, 0.5741, 0.6975], ["N", 0.2773, 0.4482, 0.8997], ["O", 0.7982, 0.7415, 0.8696], ["Al", 0.2829, 0.5897, 0.7566], ["N", 0.8311, 0.1649, 0.961], ["Al", 0.9899, 0.3383, 0.6652], ["Al", 0.6695, 0.0823, 0.933], ["Al", 0.3399, 0.2052, 0.8271], ["O", 0.5218, 0.5293, 0.9645], ["Al", 0.5429, 0.4825, 0.7133], ["N", 0.6776, 0.3431, 0.6445], ["N", 0.6365, 0.1155, 0.7474], ["N", 0.0766, 0.0429, 0.7551], ["Al", 0.5309, 0.831, 0.832], ["Al", 0.4521, 0.185, 0.9351], ["N", 0.8375, 0.4658, 0.8594], ["Al", 0.698, 0.8101, 0.8916], ["Al", 0.0916, 0.5938, 0.7074], ["N", 0.5315, 0.2332, 0.8374], ["N", 0.2751, 0.7362, 0.9075], ["O", 0.0015, 0.9855, 0.642], ["O", 0.0834, 0.699, 0.8051], ["Al", 0.2159, 0.4024, 0.8083], ["N", 0.16, 0.8103, 0.9612], ["O", 0.6531, 0.3431, 0.9615], ["Al", 0.8494, 0.3983, 0.8964], ["Al", 0.827, 0.9785, 0.9497], ["Al", 0.5169, 0.3435, 0.6634], ["O", 0.2715, 0.5814, 0.7949], ["N", 0.3689, 0.3704, 0.8075], ["Al", 0.8174, 0.0032, 0.6618], ["Al", 0.099, 0.2802, 0.8936], ["Al", 0.3124, 0.8125, 0.7284], ["O", 0.9168, 0.2279, 0.7518], ["N", 0.1624, 0.8415, 0.6425], ["Al", 0.9955, 0.7333, 0.9382], ["N", 0.2463, 0.7793, 0.6905], ["O", 0.8299, 0.6585, 0.9636], ["Al", 0.1025, 0.8686, 0.8223], ["Al", 0.0045, 0.0188, 0.7138], ["O", 0.52, 0.9355, 0.8017], ["N", 0.9857, 0.9907, 0.964], ["Al", 0.3083, 0.5409, 0.8638], ["N", 0.167, 0.3312, 0.6435], ["Al", 0.6685, 0.6806, 0.6606], ["N", 0.3487, 0.0629, 0.8984], ["N", 0.3977, 0.2165, 0.7534], ["Al", 0.7683, 0.0769, 0.879], ["N", 0.6817, 0.6744, 0.7021], ["O", 0.1415, 0.1776, 0.699], ["O", 0.984, 0.4699, 0.9656], ["N", 0.7602, 0.9827, 0.9131], ["N", 0.7978, 0.2887, 0.812], ["Al", 0.5896, 0.9333, 0.7644], ["Al", 0.288, 0.8564, 0.8788], ["N", 0.1117, 0.829, 0.8627], ["Al", 0.7227, 0.5423, 0.7705], ["N", 0.5181, 0.5101, 0.6433], ["Al", 0.8496, 0.5124, 0.6586], ["Al", 0.1864, 0.6719, 0.6559], ["O", 0.5058, 0.0154, 0.6413], ["Al", 0.9562, 0.3047, 0.8309], ["Al", 0.5161, 0.1436, 0.8744], ["N", 0.2316, 0.3869, 0.7531], ["O", 0.3523, 0.7115, 0.8463], ["Al", 0.2324, 0.2302, 0.6652], ["Al", 0.5037, 0.1668, 0.727], ["Al", 0.3968, 0.3757, 0.7662], ["Al", 0.2123, 0.3657, 0.7122], ["N", 0.3129, 0.1649, 0.9602], ["O", 0.5366, 0.3704, 0.9152], ["N", 0.8423, 0.0148, 0.7013], ["N", 0.1857, 0.1221, 0.8538], ["N", 0.3756, 0.4125, 0.6904], ["Al", 0.3341, 0.5065, 0.6595], ["N", 0.5945, 0.3491, 0.7039], ["Al", 0.9979, 0.6278, 0.7663]]}, "definitions": "The barrier for holes is the channel's valence edge less the insulator's, and that for electrons is the insulator's conduction edge less the channel's. By our own rule, the glass's valence edge passes over one filled level for every 20 anions, which in oxides usually puts it 0.2 to 0.7 eV under the highest, and with nitrogen can put it further. Its conduction edge passes over up to as many empty levels that are spread over fewer than ten atoms.", "run_times": ["r²SCAN and HSE06 on the channel's crystal (8 atoms): 8 s on 16 vCPUs (Intel Xeon).", "melt, quench and vibrations of the glass with PET-MAD, 6 runs (131 atoms): 1,209 to 3,843 s each on 4 vCPUs (AMD EPYC, Intel Xeon).", "r²SCAN relaxation of the glass in the DFT code, 6 runs (131 atoms): 107 to 351 s each on 16 vCPUs (AMD EPYC, Intel Xeon).", "levels of the glass in the DFT code, once with HSE06 and twice with dielectric-dependent PBE0, 6 runs (131 atoms): 126 to 212 s each on 16 vCPUs (AMD EPYC, Intel Xeon).", "melt and quench of the insulator on the channel with PET-MAD, 10 runs (308 atoms): 922 to 2,103 s each on 16 vCPUs (AMD EPYC, Intel Xeon).", "r²SCAN relaxation of the stack in the DFT code, 10 runs (404 atoms): 132 to 825 s each on 16 vCPUs (AMD EPYC, Intel Xeon)."]}